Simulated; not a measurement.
{"formula": "MnPSe3", "space_group": "R-3", "property": "one free layer's structure and bands, and the energy to peel it off the crystal", "method": {"name": "r²SCAN+rVV10, with HSE06 for the gap that is marked so", "program": "dft", "known_error": "Layers with moments or a Hubbard U are all but untested against measurement, and in our tests of r²SCAN+rVV10 on others its exfoliation energies lay within the wide scatter of measurements for three crystals and 35% under the one measurement for a fourth, the gaps of 11 monolayers were on average a fifth narrower than tunnelling spectra give on a substrate (which itself narrows them), and the ionisation energies of three dichalcogenides were within 0.15 eV of the usual values on a substrate, so that with the narrow gaps their affinities came out 0.4 to 0.6 eV too large, while wide-gap BN's ionisation energy was 1.5 eV too small. Those tests were all without HSE06."}, "notes": ["The layer's values leave out spin–orbit coupling.", "The free layer keeps the order of spins that it has within the crystal, and no other was tried.", "The shortest contact between the crystal's layers is Se–Se.", "The layer was relaxed with about 14 Å of vacuum between its images, keeping its symmetry, and wasn't tested for distortions or unstable vibrations. Its cell is converged to about 0.3% by its stress, with any steps made between relaxations in fixed cells.", "The space group and the ground state are the bulk crystal's, as are the sizes of the errors in the later notes, though their warnings about the method hold for the layer too.", "The remaining notes are on the crystal's structure and ground state.", "Without a U, the gap in r²SCAN+rVV10 of a compound with moments on an open d shell can be several times too narrow.", "r²SCAN+rVV10 can choose the wrong magnetic order, or give one to a crystal that really has none."], "caution": "Some of these results are doubtful; see the notes after them.", "structure": {"free_layer": {"layer_group_in_its_standard_setting": "p-3", "cell": {"a": 6.354, "b": 6.354, "gamma": 120.0}, "columns": ["element", "x", "y", "height_Å", "moment_within_its_sphere_μB"], "atoms": [["Mn", 0.3333, 0.6667, -0.011, -4.39], ["Mn", 0.6667, 0.3333, 0.011, 4.39], ["P", 0.0, 0.0, -1.111, 0.0], ["P", 0.0, 0.0, 1.111, 0.0], ["Se", 0.3331, 0.3317, -1.7, 0.0], ["Se", 0.6683, 0.0014, -1.7, 0.0], ["Se", 0.9986, 0.6669, -1.7, 0.0], ["Se", 0.0014, 0.3331, 1.7, 0.0], ["Se", 0.3317, 0.9986, 1.7, 0.0], ["Se", 0.6669, 0.6683, 1.7, 0.0]], "relaxed_in": "r²SCAN+rVV10"}, "bulk_crystal": {"cell": {"a": 6.354, "c": 20.071}, "sites": [["Mn", "6c", 0, 0, 0.1675], ["P", "6c", 0, 0, 0.4446], ["Se", "18f", -0.0009, 0.3351, 0.2512]], "relaxed_in": "r²SCAN+rVV10", "starting_structure": "a calculated one from the Materials Project"}}, "values": {"exfoliation_energy_meV_per_Å2": 16.5, "exfoliation_energy_meV_per_atom": 58, "layer_band_gap_eV": 1.7, "layer_gap_is_direct": null, "layer_least_direct_gap_eV": 1.71, "layer_least_direct_gap_at": "K", "layer_band_gap_hse06_eV": 2.49, "layer_ionisation_energy_eV": 5.79, "layer_electron_affinity_eV": 4.09, "layer_magnetic_order": "antiferromagnetic", "layer_thickness_between_outermost_nuclei_Å": 3.4, "layer_strain_when_freed_percent": 0.0, "layer_spacing_in_the_crystal_Å": 6.69, "shortest_contact_between_layers_Å": 3.91}, "ground_state": {"method": "r²SCAN+rVV10", "program": "dft", "energy_above_hull_meV_per_atom": 0, "magnetic_order": "antiferromagnetic"}, "notes_on_the_results": {"notes": ["The layer's gap comes out indirect, with its valence top at a point 0.3 of the way from Γ to K and its conduction bottom at K, but by under 0.1 eV, too little for the method to settle.", "In HSE06, by the DFT code, at the same positions and without spin–orbit coupling, the layer's gap is 2.49 eV. The crystal's gap in HSE06 is 2.42 eV."]}, "run_times": {"this_property": ["r²SCAN+rVV10 single point, 6 runs (10 atoms, spin-polarised): from 28 s to 65 s (both of those: 4×4×4 k-mesh) on 4 vCPUs, summing to 5.1 min.", "r²SCAN+rVV10 single point, 3 runs (10 atoms, 4×4×4 k-mesh, spin-polarised): 24 to 50 s each on 16 vCPUs, summing to 1.8 min.", "r²SCAN+rVV10 relaxation in a fixed cell, 2 runs (10 atoms, 16 k-points, spin-polarised, cell with vacuum): 32 s (3 steps) and 48 s (4 steps) on 16 vCPUs.", "r²SCAN+rVV10 single point with band energies, 2 runs (10 atoms, 16 k-points, spin-polarised, cell with vacuum): 28 s (bands at 45 k-points) and 42 s (bands at 20 k-points) on 16 vCPUs.", "HSE06 single point with band energies, 2 runs (10 atoms, bands at 3 k-points, spin-polarised): 99 s (36 k-points) and 6.1 min (12 k-points, cell with vacuum) on 16 vCPUs (AMD EPYC).", "Together these used 3.5 vCPU-hours."]}}